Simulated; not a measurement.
{"formula": "BaMgAg2In2", "space_group": "P-3m1", "property": "orbital make-up of the electronic states", "method": {"name": "r²SCAN, with Löwdin's projections of the states", "program": "our DFT code", "known_error": "In our tests on 61 crystals, our DFT code and VASP agreed within 0.05 eV on a centre and 1 point on a share nine times in ten, but another choice of orbitals often changes a share by 10 to 60% of itself, and typically moves a centre by 0.1 eV, or by 0.3 for an early metal's d and 0.7 for a metal's p."}, "notes": ["Our DFT code projects the states on free atoms' orbitals, made orthogonal by Löwdin's method, and our own script averages over energy, so counts and shares are approximate.", "A shell's centre is the mean energy of the middle 80% of its filled states, over all its element's atoms, and its marks are the means around their 10% and 90% points. Its count includes its share of the bonds, so a formally empty shell has one too.", "Energies are from the Fermi level, and states are counted down to −12 eV, or −17 for Ba 5p, In 5s and In 5p. A shell may have gaps between its marks, so its centre is a mean and needn't be a level. Weight in a distant band can pull a mark far out, and the centre too.", "Densities of states are of both spins, and are converged to about 5%, except beside narrow peaks and in dips. Those at the Fermi level are averaged over about 0.1 eV, so beside a steep edge they take in its tail.", "The rest of the states lies in shells that aren't named, such as most elements' outer s, or in no orbital, as between the atoms. Most metals' empty p shells aren't projected on, so their neighbours' counts and shares take in part of that weight.", "The empty d shell of Ba is projected on for the shares, and not for the counts.", "The d shell of Ba is wide enough to take in part of the neighbours' states, so its weight at the Fermi level can be too high.", "These states are calculated without spin–orbit coupling, which would split Ba 5p and In 5p."], "values": {"filled_shells": {"Ba 5p": {"electrons_per_atom": 6.0, "centre_eV": -14.09, "lower_mark_eV": -14.2, "upper_mark_eV": -14.0}, "Ag 4d": {"electrons_per_atom": 9.8, "centre_eV": -5.18, "lower_mark_eV": -5.8, "upper_mark_eV": -4.5}, "In 5s": {"electrons_per_atom": 1.6, "centre_eV": -5.5, "lower_mark_eV": -7.5, "upper_mark_eV": -1.9}, "In 5p": {"electrons_per_atom": 2.9, "centre_eV": -2.04, "lower_mark_eV": -5.7, "upper_mark_eV": -0.3}}, "states_at_the_fermi_level_per_eV_per_atom": 0.45, "mean_states_per_eV_per_atom_in_ranges_from_the_fermi_level": {"−1.5 to 0 eV": 0.41, "−0.3 to 0 eV": 0.47, "0 to 0.3 eV": 0.46, "0 to 1.5 eV": 0.4}, "shares_at_the_fermi_level_percent": {"In 5p": 52, "Ba 5d": 29, "Ag 4d": 4, "In 5s": 3, "the rest": 13}, "states_at_the_fermi_level_per_eV_per_atom_of_its_element": {"Ba 5d": 0.79, "Ag 4d": 0.051, "In 5s": 0.038, "In 5p": 0.71}}, "structure": {"cell": {"a": 4.759, "c": 8.145}, "sites": [["Ba", "1a", 0, 0, 0], ["Mg", "1b", 0, 0, 0.5], ["Ag", "2d", "1/3", "2/3", 0.3434], ["In", "2d", "1/3", "2/3", 0.7029]], "relaxed_in": "r²SCAN", "starting_structure": "a calculated one from the Alexandria database"}, "ground_state": {"method": "r²SCAN", "program": "our DFT code", "energy_above_hull_meV_per_atom": 64, "magnetic_order": "none"}, "notes_on_the_results": {"notes": ["Within 1.5 eV of the Fermi level the density of states, per eV and atom and averaged over about 0.1 eV, is highest (0.71) at −0.70 eV. It stays above half of that from −0.97 to −0.53 eV. Within 1.5 eV of the Fermi level it is lowest (0.26) at −1.30 eV."]}, "run_times": {"this_property": ["Our DFT code, r²SCAN single point with density of states, 2 runs (6 atoms, 405 k-points, 2,048-point k-mesh for the density of states): 10 to 13 s each on 16 vCPUs (AMD EPYC).", "Of these, the runs added for the analysis of the shells (methods run: r²SCAN) used 3.5 vCPU-minutes.", "Of these, the runs added for the analysis of the Fermi level (methods run: r²SCAN) used 2.7 vCPU-minutes.", "A calculation may also rest on runs that weren't added for it."]}}